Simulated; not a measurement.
{"formula": "Tl4SeS", "space_group": "C2/m", "property": "one free layer's structure and bands, and the energy to peel it off the crystal", "method": {"name": "r²SCAN+rVV10, with HSE06 for the gap that is marked so", "program": "dft", "known_error": "In our tests its exfoliation energies lay within the wide scatter of measurements for three crystals and 35% under the one measurement for a fourth, the gaps of 11 monolayers were on average a fifth narrower than tunnelling spectra give on a substrate (which itself narrows them), and the ionisation energies of three dichalcogenides were within 0.15 eV of the usual values on a substrate, so that with the narrow gaps their affinities came out 0.4 to 0.6 eV too large, while wide-gap BN's ionisation energy was 1.5 eV too small. Those tests were all without HSE06."}, "notes": ["Energies are for each Å² that the layer has in the crystal.", "Here k is in the reciprocal vectors of the layer's cell.", "The layer's other figures leave out spin–orbit coupling.", "The layer was relaxed with about 14 Å of vacuum between its images, keeping its symmetry, and wasn't tested for distortions or unstable vibrations. Its cell is converged to about 0.3% by its stress, with any steps made between relaxations in fixed cells.", "The space group and the ground state are the bulk crystal's, as are the sizes of the errors in the later notes, though their warnings about the method hold for the layer too."], "caution": "Some of these results are doubtful; see the notes after them.", "values": {"exfoliation_energy_meV_per_Å2": 19.7, "exfoliation_energy_meV_per_atom": 106, "exfoliation_energy_without_relaxing_the_layer_meV_per_Å2": 24.0, "layer_band_gap_eV": 1.49, "layer_gap_is_direct": null, "layer_least_direct_gap_eV": 1.59, "layer_least_direct_gap_at": "Γ", "layer_band_gap_hse06_eV": 1.75, "layer_band_gap_with_spin_orbit_eV": 1.31, "layer_ionisation_energy_eV": 4.78, "layer_electron_affinity_eV": 3.29, "layer_magnetic_order": "none", "layer_thickness_between_outermost_nuclei_Å": 3.58, "layer_strain_when_freed_percent": {"least": -5.7, "greatest": -5.4}, "layer_spacing_in_the_crystal_Å": 5.71, "shortest_contact_between_layers_Å": 3.46}, "structure": {"free_layer": {"layer_group_in_its_standard_setting": "p2/m11", "cell": {"a": 4.075, "b": 7.07, "gamma": 90.0}, "columns": ["element", "x", "y", "height_Å"], "atoms": [["Tl", 0.5, 0.1781, -1.788], ["Tl", 0.0, 0.656, -1.749], ["Tl", 0.0, 0.344, 1.749], ["Tl", 0.5, 0.8219, 1.788], ["Se", 0.0, 0.0, 0.0], ["S", 0.5, 0.5, 0.0]], "relaxed_in": "r²SCAN+rVV10"}, "bulk_crystal": {"cell": {"a": 13.64, "b": 4.321, "c": 7.47, "beta": 123.08}, "sites": [["Tl", "4i", 0.1419, 0, 0.4847], ["Tl", "4i", 0.3581, 0, 0.0353], ["Se", "2a", 0, 0, 0], ["S", "2d", 0, 0.5, 0.5]], "relaxed_in": "r²SCAN+rVV10", "starting_structure": "a calculated one from the Alexandria database"}}, "ground_state": {"method": "r²SCAN+rVV10", "program": "dft", "energy_above_hull_meV_per_atom": 19, "magnetic_order": "none"}, "notes_on_the_results": {"notes": ["The layer's gap comes out indirect, with its valence top at a point near k = (0.03, 0.17) and its conduction bottom at S, but by under 0.1 eV, too little for the method to settle.", "In HSE06, by the DFT code, at the same positions and without spin–orbit coupling, the layer's gap is 1.75 eV, indirect by 0.10 eV. The crystal's gap in HSE06 is zero.", "In the DFT code's r²SCAN+rVV10, the layer's gap is 1.31 eV with spin–orbit coupling and 1.49 eV without.", "The shortest contact between the crystal's layers is Tl–Tl, which may be partly a chemical bond, unlike those in the van der Waals crystals of our tests."]}, "run_times": {"this_property": ["r²SCAN+rVV10 single point, 9 runs (6 atoms, 1,248 k-points): 15 to 63 s each on 16 vCPUs, summing to 4.7 min.", "r²SCAN+rVV10 single point, 3 runs (6 atoms, cell with vacuum): from 16 s (16 k-points) to 41 s (104 k-points) on 4 vCPUs (Intel Xeon), summing to 74 s.", "r²SCAN+rVV10 relaxation in a fixed cell, 7 runs (6 atoms, 104 k-points, cell with vacuum): from 8 s (4 steps) to 17 s (5 steps) on 16 vCPUs, summing to 89 s.", "r²SCAN+rVV10 single point with band energies, 2 runs (6 atoms, bands at 52 k-points, cell with vacuum): 8 s (18 k-points) and 15 s (24 k-points) on 16 vCPUs (Intel Xeon).", "r²SCAN+rVV10 single point with band energies, 2 runs (6 atoms, bands at 32 k-points, cell with vacuum): 15 s (18 k-points) and 21 s (24 k-points) on 4 vCPUs (Intel Xeon).", "HSE06 single point with band energies (6 atoms, 30 k-points, bands at 5 k-points): 32 s on 32 vCPUs (Intel Xeon).", "HSE06 single point with band energies (6 atoms, 108 k-points, bands at 5 k-points): 21 s on 16 vCPUs (AMD EPYC).", "r²SCAN+rVV10+SOC single point with band energies, 2 runs (6 atoms, 16 k-points, cell with vacuum): 10 s (bands at 15 k-points) and 12 s (with a search for the band edges over many further k-points) on 16 vCPUs (Intel Xeon).", "Together these used 2.4 vCPU-hours."]}}